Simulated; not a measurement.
{"formula": "YF3", "space_group": "P6_3cm", "property": "dielectric response", "method": {"name": "r²SCAN perturbation theory, at 0 K", "program": "dft", "known_error": "In our tests against measurements, in r²SCAN, electronic permittivities of main-group and closed-shell compounds were typically 4% too high (65 crystals)."}, "notes": ["The indices and the reflectance, at normal incidence, hold well below the gap and above the vibrations, and the polarisability is by Clausius and Mossotti's relation. A single permittivity is a mean over directions, and the single index and the reflectance follow from the mean electronic permittivity. The principal indices are listed lowest first, and the birefringence is their spread.", "Tensors have x along a and y in the plane of a and b, and a Born tensor is that of the atom at its site's listed position, with a row for each direction of the field. An element's sites are numbered in the structure's order.", "The listed frequencies are harmonic, at Γ and transverse, with each degenerate set given once, and a negative one is imaginary. Stability away from Γ wasn't calculated.", "The remaining notes are on the crystal's structure and ground state.", "The gap of a halide in r²SCAN is typically 25 to 35% too narrow, by our tests."], "structure": {"cell": {"a": 6.763, "c": 6.949}, "sites": [["Y", "6c", 0.3245, 0, 0], ["F", "2a", 0, 0, 0.0734], ["F", "4b", "1/3", "2/3", 0.4561], ["F", "6c", 0.2716, 0, 0.3311], ["F", "6c", 0.3852, 0, 0.6737]], "relaxed_in": "r²SCAN", "starting_structure": "a guess, made by putting other elements into another crystal's structure, and relaxing or resizing it with learned potentials"}, "values": {"static_permittivity": null, "electronic_permittivity": 2.66, "ionic_permittivity": null, "refractive_index": 1.63, "principal_refractive_indices": [1.623, 1.634, 1.634], "birefringence": 0.01, "reflectance_below_the_gap": 0.057, "electronic_polarisability_Å3_per_formula_unit": 3.9, "static_permittivity_tensor": null, "electronic_permittivity_tensor": [[2.67, 0, 0], [0, 2.67, 0], [0, 0, 2.63]], "born_charges_e": [{"site": "Y", "mean": 3.85, "tensor": [[3.99, 0, 0], [0, 3.74, 0], [0.14, 0, 3.83]]}, {"site": "F1", "mean": -1.27, "tensor": [[-1.52, 0, 0], [0, -1.52, 0], [0, 0, -0.79]]}, {"site": "F2", "mean": -1.28, "tensor": [[-1.55, -0.01, 0], [0.01, -1.55, 0], [0, 0, -0.74]]}, {"site": "F3", "mean": -1.29, "tensor": [[-0.95, 0, 0.17], [0, -1.39, 0], [0.17, 0, -1.52]]}, {"site": "F4", "mean": -1.29, "tensor": [[-1.35, 0, 0.24], [0, -0.97, 0], [0.21, 0, -1.55]]}], "infrared_active_frequencies_cm-1": [127, 152, 179, 186, 203, 205, 238, 260, 273, 294, 340, 340, 352, 374, 392, 415, 440, 484], "permittivity_that_each_adds": null, "other_optical_frequencies_cm-1": [-49, -49, 69, 92, 130, 169, 193, 198, 205, 222, 224, 231, 249, 252, 254, 266, 269, 331, 332, 345, 358, 366, 372, 405, 410, 417, 466, 474], "highest_polar_longitudinal_frequency_cm-1": 505}, "measured": ["Measured on YF3 (Pnma): electronic permittivity 2.453 (along c, 295 K, polarized infrared reflectance).", "Measured on YF3 (Pnma): highest zone-centre phonon 514 cm⁻¹ (295 K, polarized Raman).", "Measured on YF3 (Pnma): refractive index 1.46 (at 2500 nm)."], "ground_state": {"method": "r²SCAN", "program": "dft", "energy_above_hull_meV_per_atom": 29, "magnetic_order": "none"}, "notes_on_the_results": {"notes": ["The static permittivity is too unsure to count as a result. A vibration at Γ is imaginary, at 49i cm⁻¹, so in r²SCAN the crystal would distort, unless zero-point motion or heat holds it. The ions' response holds only at a minimum. Moving the atoms along the vibration at 49i cm⁻¹ would lower the space group to P3c1. As calculated, the static permittivity would be 15.5 in the plane of a and b and 12.1 along c, with a mean of 14.4.", "The lowest optical vibration's kinetic energy is 77% F and 23% Y, and the highest one's 100% F.", "By site, the lowest vibration's kinetic energy is 41% F4, 23% Y, 21% F2 and 14% F3.", "The remaining notes are on the crystal's structure and ground state.", "The crystal lies 29 meV per atom above another structure of this formula, a measured one (COD 4124705) in space group Pnma."]}, "run_times": {"this_property": ["r²SCAN DFPT Γ-point phonons, permittivity and Born charges with their ground state (24 atoms, 4×4×4 k-mesh, further k-points of its own for the field's response): 95 s on 16 vCPUs (Intel Xeon)."]}}